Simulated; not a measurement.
{"formula": "Bi3(TeO6)(BO3)", "space_group": "P6_3", "property": "large polarons", "method": {"name": "r²SCAN, by Fröhlich's model and Feynman's solution of it, from the band masses, the Born charges and the vibrations at Γ", "program": "dft", "known_error": "In our tests on six simple semiconductors and halides, the electrons' coupling lay within 20% of the value that follows from measurements in five (listed by Devreese, arXiv:cond-mat/0004497) and was half of it in CuCl (whose measured phonon we took from memory), and holes, edges of d or f bands and compounds of Pb, Bi or Po weren't tested."}, "notes": ["Spin–orbit coupling is left out. Where an edge is made of the levels of Bi or Te, other than s levels, it can change that carrier's mass severalfold, and the other values change with the mass.", "Masses are in electron masses, at the polar phonons' energy from each band edge, and α is the Fröhlich coupling. The model leaves out short-range forces, which can trap a carrier whatever its α.", "Here k is in the reciprocal vectors of the cell that is given.", "The remaining notes are on the crystal's structure and ground state.", "With spin–orbit coupling a gap in r²SCAN is usually too narrow, so it needn't be nearer the real one than the gap without."], "structure": {"cell": {"a": 8.798, "c": 5.87}, "sites": [["Bi", "6c", 0.0491, 0.3466, 0], ["B", "2a", 0, 0, 0.1851], ["Te", "2b", "1/3", "2/3", 0.5275], ["O", "6c", 0.079, 0.1799, 0.6798], ["O", "6c", 0.1249, 0.5842, 0.7161], ["O", "6c", 0.2141, 0.7538, 0.3395]], "relaxed_in": "r²SCAN", "starting_structure": "a measured one from the Crystallography Open Database"}, "values": {"electron_frohlich_coupling": 2.19, "electron_polaron_binding_meV": 118, "electron_polaron_mass_m_e": 0.92, "hole_frohlich_coupling": 2.91, "hole_polaron_binding_meV": 160, "hole_polaron_mass_m_e": 2.2, "mean_longitudinal_polar_phonon_meV": 52}, "ground_state": {"method": "r²SCAN", "program": "dft", "energy_above_hull_meV_per_atom": 0, "magnetic_order": "none"}, "notes_on_the_results": {"notes": ["ε∞ is 4.75 and ε₀ is 26.6, and 1/ε∞ − 1/ε₀, as a mean over directions, is 0.170. The longitudinal polar modes that screen most lie between 24 and 87 meV. One mean stands for them only roughly.", "Electrons, at Γ: the conductivity mass is 0.60, and α uses ⟨√m⟩² = 0.58. Summed over the polar modes, α is 2.19, and with a mean phonon of 52 meV the length √(ħ/2mω) is 11.2 Å. The polaron is bound by 118 meV, and its mass is 0.92. Another valley at a point near k = (0, 0, 0.4), 0.10 eV further from the gap, is left out.", "Holes, at a point near k = (0, 0, 0.16): the conductivity mass is 1.1, and α uses ⟨√m⟩² = 1.1. Summed over the polar modes, α is 2.91, and with a mean phonon of 53 meV the length √(ħ/2mω) is 8.2 Å. The polaron is bound by 160 meV, and its mass is 2.2. Another valley at a point near k = (0.33, 0.33, 0.15), 0.11 eV further from the gap, is left out.", "Each band within 0.12 eV of an edge is calculated out to 0.4 Å⁻¹ from it, and interpolated smoothly between the calculated directions. The conductivity mass is from the carriers' mean squared speed in those bands, by Boltzmann's weights. Their kT is set to two fifths of the phonons' energy, so that a parabolic band's current would be carried at that energy.", "For the coupling and the range of masses, a band is taken as a parabola in each direction, which understates α and the polaron's mass where it flattens further out. Where it doesn't reach the phonons' energy, the parabola is fitted where it comes nearest to that, and is rough. In the coupling, a split-off band counts by its Boltzmann factor at 300 K, or is left out if it's over 0.04 eV away and flat in some direction. A polaron's mass is the conductivity mass times the factor that Feynman's whole solution gives for the ellipsoid that best fits its band.", "The remaining notes are on the crystal's structure and ground state.", "Without spin–orbit coupling, a wide gap in r²SCAN of an oxide of Bi is typically within about 10% of the measured edge of absorption."]}, "run_times": {"this_property": ["r²SCAN DFPT Γ-point phonons, permittivity and Born charges with their ground state (28 atoms, 36 k-points, further k-points of its own for the field's response): 1.8 min on 16 vCPUs (AMD EPYC).", "r²SCAN single point with band energies, 5 runs (28 atoms, 36 k-points): from 15 s (bands at 21 k-points) to 27 s (bands at 64 k-points) on 16 vCPUs (AMD EPYC), summing to 1.7 min.", "r²SCAN single point with band energies, 4 runs (28 atoms, 36 k-points): from 29 s (bands at 1 k-point) to 38 s (bands at 6 k-points) on 4 vCPUs (AMD EPYC), summing to 2.3 min.", "Together these used 66 vCPU-minutes."]}}